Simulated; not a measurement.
{"material": "amorphous SiO₂/largely crystalline HfO₂ with an oxide layer of Mg", "family": "dipole layers between amorphous silica and largely crystalline hafnia", "design": {"dopant": "Mg", "codopant": null, "share": 50}, "added_cations_1e14_per_cm2": {"Mg": 7.26}, "method": "Learned potentials made this structure. NEP89 quenched the two films, and PET-MAD relaxed them, and then, with every mass set to 25 u, melted the middle of the stack at 5000 K, held it at 3200 K for 4.5 ps, cooled it to 1400 K in 9 ps and then to 100 K, and relaxed it. r²SCAN at 500 eV (PAW, Γ point, dipole correction) then relaxed it for up to 12 steps, towards 0.12 eV/Å. Atoms tagged 0 stayed where the potentials put them, and those tagged 2 moved as one body. A threshold shift is the vacuum step of a blank, which is the same stack with a layer of HfO₂, less this stack's.", "check_against_measurements": "This method missed its check: for six elements, differences between mean shifts were 0.32 V off, where 0.25 was allowed and predicting no change gives 0.44. That supports a large change's direction, and not its size. The other quantities are unchecked.", "limits": "There is no silicon channel, gate metal or fixed charge, and the layer was put at the interface by hand. The potentials have no explicit long-range electrostatics. PET-MAD's energies favour large dipoles more than r²SCAN's do, so it probably exaggerates differences between layers. The slab's free faces can set its gap.", "note": "This is one small glass. Its step scatters by about 0.8 V from glass to glass, so only the mean of many is a prediction. A state's shares are as the DFT code divides it among the atoms, and another division would give other shares.", "caution": "Some of these results are doubtful; see the notes after them.", "zero_of_the_shifts": "The blank only adds HfO₂ to HfO₂, which should shift nothing, yet its vacuum step lies 0.26 ± 0.05 V from that of the stack with no layer, for an unknown cause. So the zero of these shifts is unsure by about that much, and those from the blank were mostly more negative than the measured ones.", "threshold_shift_of_all_cells_V": {"mean": -0.404, "standard_error": 0.085, "cells": 128, "mean_from_the_stack_with_no_layer": -0.139}, "r2SCAN": {"vacuum_step_hafnia_less_silica_eV": 1.123, "slab_gap_eV": 3.818, "highest_filled_state_shares": {"Si": 0.0, "O": 0.95, "Hf": 0.04, "Mg": 0.01}, "lowest_empty_state_shares": {"Si": 0.19, "O": 0.64, "Hf": 0.06, "Mg": 0.11}, "threshold_shift_V": -1.52, "largest_force_left_eV_per_angstrom": 0.053, "dopants": {"Mg": {"effective_coordination_number": 4.29, "oxygen_bond_angstrom": 2.011, "share_of_its_oxygens_on_Si": 0.62, "share_of_its_oxygens_on_Hf": 0.66}}, "Si_O_Si_bridges": 38, "oxygens_on_one_Si": 20, "O_O_bonds": 0}, "structure_from_the_learned_potentials": {"cell_angstrom": [10.5, 10.5, 29.0], "elements": "Si O O Si Si Si Si O O Si Si O Si O O O O O O Si O O Si O O O O Si O Si O Si O O O O O O Si O O O Si O Si O Si Si O Si O Si Si O O Si O O O O O O O Si O Si O O O O O O O O O O Hf O O O O O O Hf Hf O Hf Hf Hf Hf O Hf O O Hf Hf Hf O O O O O O Hf Hf O O O O O O O Hf O O Hf O O O O O Hf O Hf O O O O O O O Hf O Hf O Hf Hf O O O Hf O Hf Hf Mg O Mg O O O O Mg Mg Mg Mg O O O Mg Mg", "tags": "1110011111001010100011011001101010001010101110000111001010011011011101011112112112111111121112112111212211211121221112212111221212211211211122111111111111111111", "positions_angstrom": [[3.098, 2.102, 16.334], [0.233, 7.67, 16.178], [2.035, 0.379, 10.9], [3.596, 3.694, 6.67], [5.059, 10.08, 8.49], [6.804, 9.151, 15.224], [7.827, 5.749, 13.607], [8.255, 1.19, 11.87], [2.369, 3.98, 13.064], [2.19, 7.915, 12.383], [6.963, 6.134, 8.257], [6.933, 4.547, 8.548], [8.884, 10.365, 11.189], [4.485, 0.013, 5.279], [5.919, 5.937, 17.423], [4.47, 0.942, 7.794], [3.369, 9.052, 12.236], [0.477, 1.61, 7.937], [4.698, 9.013, 7.342], [1.615, 8.083, 7.129], [6.956, 5.512, 14.966], [10.377, 6.046, 9.331], [4.222, 6.594, 6.623], [0.649, 5.292, 11.691], [8.605, 3.812, 10.506], [10.227, 4.294, 7.279], [6.672, 10.283, 8.656], [3.462, 10.29, 11.133], [1.731, 9.88, 17.233], [5.058, 1.201, 6.276], [4.742, 8.509, 17.874], [3.952, 9.093, 5.878], [9.762, 10.474, 9.786], [4.401, 7.62, 5.342], [2.312, 8.982, 5.92], [0.42, 6.954, 7.056], [7.112, 6.746, 12.437], [8.428, 6.353, 7.555], [3.024, 3.82, 9.519], [5.656, 6.439, 7.365], [9.918, 10.02, 12.461], [4.059, 3.789, 8.217], [4.832, 2.407, 11.386], [3.548, 2.601, 10.442], [7.452, 3.335, 9.547], [4.502, 2.638, 5.826], [7.608, 0.792, 7.757], [0.862, 3.185, 7.754], [8.03, 2.126, 8.629], [7.702, 7.489, 11.099], [10.317, 10.443, 15.562], [0.181, 6.593, 10.771], [9.959, 5.845, 7.795], [2.048, 3.235, 6.654], [9.324, 7.213, 11.376], [10.395, 0.1, 8.191], [7.06, 6.969, 9.701], [1.39, 3.783, 9.181], [3.802, 5.15, 6.022], [4.451, 0.86, 12.023], [4.347, 9.773, 9.888], [8.996, 0.065, 7.328], [3.081, 5.06, 10.571], [7.312, 5.853, 16.539], [0.916, 9.347, 7.93], [2.303, 5.15, 12.012], [6.19, 2.629, 10.472], [7.765, 9.122, 11.142], [6.688, 1.162, 6.441], [1.088, 8.129, 13.532], [2.917, 7.122, 7.538], [5.807, 10.31, 14.555], [3.381, 3.5, 17.057], [1.229, 0.743, 19.475], [8.619, 1.573, 16.414], [6.854, 0.316, 23.721], [4.333, 7.241, 16.118], [0.962, 4.657, 15.939], [8.784, 6.093, 22.08], [1.516, 3.765, 19.147], [6.865, 9.802, 16.735], [10.048, 4.052, 21.339], [8.178, 9.356, 14.377], [5.084, 4.018, 18.09], [9.057, 0.85, 14.203], [2.641, 7.107, 17.353], [2.818, 8.836, 18.651], [9.841, 7.834, 18.004], [0.365, 2.438, 20.36], [5.381, 5.893, 22.59], [9.56, 9.793, 18.547], [5.72, 2.408, 20.822], [3.778, 5.308, 18.926], [3.694, 9.484, 22.548], [5.902, 9.987, 18.835], [10.462, 6.02, 20.727], [7.72, 7.671, 21.374], [3.347, 2.319, 14.702], [6.034, 7.783, 15.183], [6.695, 8.476, 19.723], [6.766, 4.894, 23.564], [2.922, 6.501, 12.651], [0.486, 7.594, 21.844], [5.614, 9.935, 22.53], [1.882, 5.157, 17.633], [9.178, 7.521, 19.934], [7.528, 2.759, 21.631], [6.257, 6.205, 20.842], [0.171, 5.941, 18.505], [3.628, 7.747, 20.21], [2.106, 2.556, 21.465], [7.332, 1.802, 14.305], [2.858, 0.628, 21.293], [6.179, 7.964, 22.7], [8.267, 7.122, 16.873], [0.113, 0.738, 17.551], [1.017, 8.283, 19.323], [6.499, 0.348, 20.913], [4.74, 4.18, 21.567], [9.711, 2.298, 18.691], [3.627, 6.624, 23.092], [3.018, 4.161, 20.534], [10.433, 2.248, 13.387], [6.469, 1.265, 16.089], [8.662, 9.35, 21.992], [10.006, 0.884, 21.435], [4.23, 0.899, 16.415], [9.018, 2.48, 23.67], [6.668, 1.288, 18.264], [1.954, 5.719, 21.058], [4.574, 1.37, 22.117], [8.024, 2.951, 17.903], [6.725, 3.711, 19.252], [8.296, 1.009, 22.551], [3.434, 8.888, 15.152], [10.334, 9.421, 20.687], [8.42, 4.136, 22.765], [4.271, 2.705, 19.463], [3.965, 10.372, 19.652], [6.161, 3.178, 16.572], [2.577, 7.752, 21.848], [1.572, 9.683, 21.596], [1.366, 9.122, 15.401], [3.86, 0.224, 14.287], [1.277, 3.165, 14.636], [1.931, 0.156, 13.999], [7.162, 2.73, 12.574], [9.206, 6.445, 14.076], [8.408, 4.67, 16.92], [5.198, 3.268, 12.685], [3.932, 5.568, 15.328], [0.979, 0.762, 12.424], [9.748, 3.722, 12.039], [5.286, 6.98, 19.322], [9.568, 8.226, 13.394], [1.364, 7.69, 10.96], [8.18, 4.302, 13.031], [1.503, 1.912, 16.455], [9.952, 5.864, 15.795], [4.117, 4.102, 14.122]]}, "structure_after_r2SCAN": {"cell_angstrom": [10.5, 10.5, 29.0], "elements": "Si O O Si Si Si Si O O Si Si O Si O O O O O O Si O O Si O O O O Si O Si O Si O O O O O O Si O O O Si O Si O Si Si O Si O Si Si O O Si O O O O O O O Si O Si O O O O O O O O O O Hf O O O O O O Hf Hf O Hf Hf Hf Hf O Hf O O Hf Hf Hf O O O O O O Hf Hf O O O O O O O Hf O O Hf O O O O O Hf O Hf O O O O O O O Hf O Hf O Hf Hf O O O Hf O Hf Hf Mg O Mg O O O O Mg Mg Mg Mg O O O Mg Mg", "tags": "1110011111001010100011011001101010001010101110000111001010011011011101011112112112111111121112112111212211211121221112212111221212211211211122111111111111111111", "positions_angstrom": [[3.302, 2.218, 16.206], [0.413, 7.782, 15.98], [2.111, 0.445, 10.787], [3.596, 3.694, 6.67], [5.059, 10.08, 8.49], [6.977, 9.292, 15.094], [7.969, 5.832, 13.496], [8.33, 1.293, 11.739], [2.522, 4.059, 12.974], [2.289, 7.987, 12.27], [6.963, 6.134, 8.257], [6.933, 4.547, 8.548], [8.938, 10.434, 11.154], [4.485, 0.013, 5.279], [6.142, 6.1, 17.269], [4.47, 0.942, 7.794], [3.462, 9.115, 12.154], [0.477, 1.61, 7.937], [4.698, 9.013, 7.342], [1.615, 8.083, 7.129], [7.089, 5.631, 14.842], [10.421, 6.041, 9.313], [4.222, 6.594, 6.623], [0.732, 5.385, 11.666], [8.676, 3.85, 10.426], [10.227, 4.294, 7.279], [6.672, 10.283, 8.656], [3.524, 10.357, 11.084], [1.967, 10.035, 17.066], [5.058, 1.201, 6.276], [4.986, 8.661, 17.695], [3.952, 9.093, 5.878], [9.808, 10.484, 9.75], [4.401, 7.62, 5.342], [2.312, 8.982, 5.92], [0.42, 6.954, 7.056], [7.211, 6.799, 12.346], [8.428, 6.353, 7.555], [3.027, 3.859, 9.509], [5.656, 6.439, 7.365], [10.017, 10.116, 12.378], [4.059, 3.789, 8.217], [4.897, 2.484, 11.351], [3.572, 2.687, 10.468], [7.49, 3.352, 9.524], [4.502, 2.638, 5.826], [7.608, 0.792, 7.757], [0.862, 3.185, 7.754], [8.03, 2.126, 8.629], [7.777, 7.572, 11.03], [10.527, 10.54, 15.443], [0.262, 6.664, 10.716], [9.959, 5.845, 7.795], [2.048, 3.235, 6.654], [9.411, 7.33, 11.268], [10.395, 0.1, 8.191], [7.082, 7.021, 9.661], [1.39, 3.783, 9.181], [3.802, 5.15, 6.022], [4.537, 0.927, 11.943], [4.38, 9.746, 9.873], [8.996, 0.065, 7.328], [3.105, 5.154, 10.474], [7.524, 6.016, 16.384], [0.916, 9.347, 7.93], [2.392, 5.24, 11.95], [6.224, 2.666, 10.406], [7.815, 9.2, 11.098], [6.688, 1.162, 6.441], [1.198, 8.238, 13.404], [2.917, 7.122, 7.538], [5.977, 10.432, 14.405], [3.601, 3.61, 16.916], [1.51, 0.946, 19.269], [8.851, 1.718, 16.222], [7.13, 0.5, 23.528], [4.553, 7.376, 15.993], [1.174, 4.772, 15.769], [9.06, 6.276, 21.888], [1.773, 3.953, 18.962], [7.06, 9.96, 16.589], [10.324, 4.236, 21.146], [8.358, 9.497, 14.275], [5.32, 4.179, 17.905], [9.231, 0.979, 14.17], [2.833, 7.31, 17.168], [3.068, 8.999, 18.481], [10.078, 7.99, 17.832], [0.63, 2.629, 20.178], [5.657, 6.076, 22.397], [9.816, 9.951, 18.392], [5.988, 2.615, 20.654], [4.018, 5.487, 18.719], [3.97, 9.668, 22.356], [6.156, 10.156, 18.672], [10.736, 6.2, 20.544], [7.996, 7.854, 21.181], [3.573, 2.414, 14.579], [6.232, 7.916, 15.027], [6.957, 8.65, 19.536], [7.042, 5.078, 23.371], [3.033, 6.587, 12.565], [0.762, 7.777, 21.652], [5.89, 10.119, 22.337], [2.14, 5.318, 17.428], [9.444, 7.684, 19.748], [7.804, 2.943, 21.438], [6.537, 6.377, 20.647], [0.427, 6.115, 18.294], [3.903, 7.921, 20.022], [2.382, 2.739, 21.272], [7.491, 1.917, 14.196], [3.134, 0.811, 21.1], [6.455, 8.147, 22.508], [8.467, 7.284, 16.725], [0.358, 0.889, 17.415], [1.267, 8.449, 19.139], [6.775, 0.532, 20.72], [5.016, 4.363, 21.374], [9.964, 2.481, 18.507], [3.903, 6.808, 22.899], [3.281, 4.345, 20.348], [10.576, 2.343, 13.262], [6.614, 1.422, 15.949], [8.938, 9.534, 21.799], [10.282, 1.068, 21.243], [4.423, 1.006, 16.309], [9.294, 2.663, 23.477], [6.92, 1.461, 18.077], [2.23, 5.902, 20.865], [4.85, 1.554, 21.924], [8.277, 3.101, 17.705], [6.988, 3.881, 19.036], [8.572, 1.192, 22.358], [3.63, 8.986, 14.994], [10.604, 9.591, 20.522], [8.696, 4.319, 22.572], [4.533, 2.881, 19.292], [4.22, 10.542, 19.461], [6.368, 3.334, 16.384], [2.853, 7.935, 21.655], [1.848, 9.866, 21.404], [1.575, 9.222, 15.278], [4.035, 0.322, 14.171], [1.447, 3.237, 14.519], [2.107, 0.266, 13.855], [7.276, 2.814, 12.492], [9.348, 6.535, 13.948], [8.63, 4.826, 16.717], [5.32, 3.355, 12.618], [4.078, 5.672, 15.286], [1.079, 0.834, 12.326], [9.861, 3.78, 11.935], [5.556, 7.155, 19.147], [9.708, 8.341, 13.355], [1.472, 7.739, 10.841], [8.313, 4.383, 12.926], [1.702, 2.05, 16.268], [10.163, 5.966, 15.651], [4.276, 4.222, 14.059]]}, "notes_on_the_results": {"known_limit": "The melt's height was fixed by an assumed volume for each oxide, mostly near its crystal's, so the added thickness largely repeats that input, and says little about which volumes suit a glass. Also, the blank's own HfO₂ opens about two Si–O–Si bridges a cell, and leaves about four more oxygens on one Si, so a gain in bridges against the blank needn't mean that a layer makes any. "}, "run_times": ["melt and quench of 2 cells with the learned potential PET-MAD, 64 runs (160 atoms): 1,959 to 4,689 s each on 4 vCPUs (AMD EPYC, Intel Xeon).", "r²SCAN relaxation, 128 runs (160 atoms): 95 to 532 s each on 16 vCPUs (AMD EPYC, Intel Xeon).", "HSE06 single point, 4 runs (160 atoms): 400 to 609 s each on 16 vCPUs (AMD EPYC, Intel Xeon)."]}